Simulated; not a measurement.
{"formula": "CaMg2Zn", "space_group": "Cmcm", "property": "Bader charges", "method": {"name": "r²SCAN, with Bader's analysis of the density", "program": "our DFT code", "known_error": "In our tests on over 100 crystals, our DFT code's and VASP's mean charges of an element differed by 0.01 e in the median, and by about 0.3 e at most, in perchlorates, where our DFT code's match a calculation with all the electrons."}, "notes": ["A Bader charge is not an oxidation state: in a salt it's usually smaller, and in an alloy it also counts how the atoms share the space.", "Our own script averages the atoms' charges, and gives any maximum of the density on a bond between two like atoms of a non-metal or metalloid to those atoms.", "Electrons between the atoms, as in an electride, count as an atom's unless the density has a maximum there."], "values": {"mean_charges_e": {"Ca": 1.3, "Mg": 0.77, "Zn": -2.85}, "mean_basin_volumes_Å3": {"Ca": 16.6, "Mg": 16.9, "Zn": 46.3}}, "structure": {"cell": {"a": 4.239, "b": 10.995, "c": 8.296}, "sites": [["Ca", "4c", 0, 0.0558, 0.25], ["Mg", "8f", 0, 0.3495, 0.0556], ["Zn", "4c", 0, 0.767, 0.25]], "relaxed_in": "r²SCAN", "starting_structure": "a calculated one from the Open Quantum Materials Database"}, "ground_state": {"method": "r²SCAN", "program": "our DFT code", "energy_above_hull_meV_per_atom": 0, "magnetic_order": "none"}, "run_times": {"this_property": ["Our DFT code, r²SCAN single point with Bader charges (8 atoms, 480 k-points): 21 s on 4 vCPUs (AMD EPYC)."]}}